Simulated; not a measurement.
{"material": "amorphous SiO₂/largely crystalline HfO₂ with an oxide layer of 75% Be and 25% Ga", "family": "dipole layers between amorphous silica and largely crystalline hafnia", "design": {"dopant": "Ga", "codopant": "Be", "share": 75}, "added_cations_1e14_per_cm2": {"Be": 5.44, "Ga": 1.81}, "method": "Learned potentials made this structure. NEP89 quenched the two films, and PET-MAD relaxed them, and then, with every mass set to 25 u, melted the middle of the stack at 5000 K, held it at 3200 K for 4.5 ps, cooled it to 1400 K in 9 ps and then to 100 K, and relaxed it. r²SCAN at 500 eV (PAW, Γ point, dipole correction) then relaxed it for up to 12 steps, towards 0.12 eV/Å. Atoms tagged 0 stayed where the potentials put them, and those tagged 2 moved as one body. The undoped stacks' and crystalline oxides' values were calculated beforehand in the DFT code, with the same PAW files. A threshold shift is the vacuum step of a blank, which is the same stack with a layer of HfO₂, less this stack's.", "check_against_measurements": "This method missed its check: for six elements, differences between mean shifts were 0.32 V off, where 0.25 was allowed and predicting no change gives 0.44. That supports a large change's direction, and not its size. The other quantities are unchecked. No measured shift was compared for Be. No measured shift was compared for Ga.", "limits": "There is no silicon channel, gate metal or fixed charge, and the layer was put at the interface by hand. The potentials have no explicit long-range electrostatics. PET-MAD's energies favour large dipoles more than r²SCAN's do, so it probably exaggerates differences between layers. The slab's free faces can set its gap. The melt's height is fixed by an assumed volume for each oxide, which the added thickness mostly repeats.", "note": "This is one small glass. Its step scatters from glass to glass by 0.6 to 1.2 V, depending on the layer, so only the mean of many is a prediction. A state's shares are as the DFT code divides it among the atoms, and another division would give other shares.", "zero_of_the_shifts": "The blank only adds HfO₂ to HfO₂, which should shift nothing, yet its vacuum step lies 0.26 ± 0.05 V from that of the stack with no layer, for an unknown cause. So the zero of these shifts is unsure by about that much, and those from the blank were mostly more negative than the measured ones.", "threshold_shift_of_all_cells_V": {"mean": 0.144, "standard_error": 0.078, "cells": 127, "mean_from_the_stack_with_no_layer": 0.412}, "r2SCAN": {"vacuum_step_hafnia_less_silica_eV": -3.659, "slab_gap_eV": 2.982, "highest_filled_state_shares": {"O": 0.96, "Si": 0.04, "Hf": 0.0, "Be": 0.01, "Ga": 0.0}, "lowest_empty_state_shares": {"O": 0.39, "Si": 0.0, "Hf": 0.61, "Be": 0.0, "Ga": 0.0}, "threshold_shift_V": 2.014, "largest_force_left_eV_per_angstrom": 0.175, "dopants": {"Be": {"effective_coordination_number": 3.15, "oxygen_bond_angstrom": 1.574, "share_of_its_oxygens_on_Si": 0.43, "share_of_its_oxygens_on_Hf": 0.43}, "Ga": {"effective_coordination_number": 3.66, "oxygen_bond_angstrom": 1.835, "share_of_its_oxygens_on_Si": 0.38, "share_of_its_oxygens_on_Hf": 0.62}}, "Si_O_Si_bridges": 44, "oxygens_on_one_Si": 8, "O_O_bonds": 0}, "structure_from_the_learned_potentials": {"cell_angstrom": [10.5, 10.5, 28.0], "elements": "O Si Si O O Si Si O O Si O O Si O O O O O Si O O O O O O O O O Si O O Si O O O Si Si O O O Si O O O Si O O Si O O Si Si Si O Si O O O O Si O O Si Si Si O Si Si O O O O O O Hf O Hf Hf O O O O Hf Hf O Hf O O O O O O Hf Hf O O Hf Hf O O Hf O O Hf Hf O O O O Hf Hf O O Hf O O Hf O O O O O Hf O O Hf O Hf O Hf O O O O Hf O O O Hf O O O O Hf O Be O Be Be O O Be O Be Ga O O O Be O Ga", "tags": "01110100000101101000111101010101000000001111011110100011100101011101100111221122212122111222121122112212222111121121112212121211122222121122112111111111111111111", "positions_angstrom": [[0.079, 10.281, 7.772], [7.726, 3.008, 11.701], [7.054, 5.732, 10.934], [1.307, 3.755, 9.984], [1.404, 2.57, 7.569], [6.73, 3.376, 9.172], [5.028, 10.358, 7.137], [2.867, 2.865, 5.458], [10.083, 4.404, 7.792], [9.795, 4.608, 6.181], [2.537, 8.238, 8.541], [7.935, 2.789, 10.088], [1.362, 2.436, 5.947], [0.594, 0.253, 12.482], [4.684, 0.46, 11.088], [9.0, 10.304, 5.613], [7.988, 7.016, 10.692], [5.268, 10.115, 8.716], [1.043, 3.939, 8.368], [8.203, 4.44, 5.83], [8.794, 9.14, 9.382], [5.661, 6.232, 11.606], [1.91, 1.386, 10.661], [0.974, 9.421, 10.1], [4.459, 1.349, 6.833], [1.467, 8.392, 12.614], [0.972, 0.906, 5.557], [4.436, 8.272, 10.511], [0.024, 10.211, 6.135], [1.438, 3.298, 12.644], [4.045, 9.175, 6.604], [4.97, 2.07, 11.079], [6.815, 3.069, 7.613], [0.403, 8.743, 5.614], [2.076, 5.134, 7.974], [9.358, 0.05, 8.825], [3.682, 5.298, 8.196], [0.218, 3.483, 5.42], [10.279, 6.094, 5.731], [7.656, 1.917, 5.494], [4.265, 6.69, 10.938], [0.486, 6.1, 12.926], [7.732, 4.636, 11.922], [3.664, 2.972, 11.46], [0.621, 7.326, 6.354], [3.967, 5.621, 9.742], [6.234, 2.416, 12.036], [5.289, 9.656, 10.296], [6.766, 9.379, 10.912], [2.228, 7.192, 6.143], [1.456, 6.894, 11.961], [4.264, 2.882, 6.304], [7.805, 0.562, 6.358], [8.265, 0.832, 7.904], [0.718, 0.337, 10.857], [5.388, 2.577, 9.603], [6.716, 4.976, 9.509], [6.435, 10.212, 6.354], [4.238, 3.925, 7.562], [0.998, 3.393, 14.211], [4.31, 6.599, 7.442], [0.987, 6.916, 10.392], [3.308, 7.849, 7.152], [2.059, 2.91, 11.179], [1.082, 8.034, 9.22], [9.902, 0.911, 10.076], [7.058, 3.302, 6.042], [8.224, 8.623, 10.842], [3.036, 6.468, 11.966], [5.545, 3.432, 5.425], [0.199, 7.421, 7.938], [8.851, 2.281, 12.542], [4.527, 5.513, 16.776], [0.34, 1.895, 14.552], [4.162, 3.768, 21.054], [0.28, 3.771, 22.528], [5.91, 8.894, 18.453], [3.408, 7.305, 16.777], [5.577, 5.523, 20.571], [3.048, 5.518, 20.766], [2.722, 0.266, 22.577], [7.267, 8.845, 16.878], [6.825, 2.017, 22.154], [0.457, 5.344, 18.5], [8.299, 5.518, 20.766], [6.826, 9.016, 22.155], [2.606, 0.514, 15.071], [1.467, 0.544, 18.048], [9.662, 5.389, 17.059], [7.971, 7.266, 22.578], [5.531, 3.771, 22.526], [5.574, 2.021, 20.569], [3.166, 4.032, 17.159], [1.577, 9.015, 22.156], [7.099, 7.187, 18.742], [6.841, 3.64, 18.286], [1.576, 5.517, 22.157], [4.163, 7.268, 21.056], [7.204, 5.663, 16.735], [9.232, 8.926, 12.04], [1.576, 2.017, 22.154], [0.28, 0.27, 22.528], [6.831, 0.245, 18.665], [9.413, 3.768, 21.054], [9.412, 7.269, 21.055], [0.28, 7.272, 22.53], [0.326, 2.022, 20.571], [9.305, 2.033, 17.061], [1.525, 3.514, 18.215], [8.147, 0.213, 16.948], [5.867, 5.555, 18.381], [3.049, 9.017, 20.766], [5.177, 2.638, 14.506], [8.315, 3.885, 16.902], [7.972, 0.266, 22.577], [2.081, 5.847, 17.454], [8.521, 7.191, 17.053], [4.354, 3.826, 18.851], [2.721, 7.264, 22.579], [3.048, 2.019, 20.765], [9.765, 9.134, 16.838], [8.298, 9.018, 20.766], [3.159, 10.492, 17.097], [2.722, 3.767, 22.58], [10.462, 4.48, 14.742], [9.412, 0.268, 21.053], [8.434, 0.298, 15.019], [5.601, 1.902, 18.366], [9.979, 7.295, 18.769], [4.161, 0.268, 21.054], [5.53, 0.272, 22.527], [0.327, 5.522, 20.572], [8.298, 2.019, 20.764], [5.53, 7.271, 22.53], [0.419, 9.192, 18.471], [0.326, 9.021, 20.57], [2.156, 8.681, 17.684], [0.525, 9.461, 14.506], [6.827, 5.517, 22.156], [5.577, 9.021, 20.572], [4.501, 7.234, 18.829], [9.582, 0.228, 18.936], [7.972, 3.767, 22.579], [0.164, 2.016, 18.497], [4.273, 0.252, 18.861], [10.025, 8.68, 15.33], [2.651, 7.735, 15.081], [0.064, 9.26, 12.747], [1.013, 0.467, 14.124], [3.878, 2.021, 16.984], [7.802, 3.144, 15.112], [6.419, 2.389, 15.269], [9.581, 7.201, 15.185], [1.763, 8.48, 14.129], [8.944, 1.85, 14.263], [9.6, 3.784, 18.976], [6.514, 1.525, 16.587], [2.388, 3.455, 15.18], [10.276, 5.974, 14.26], [4.584, 9.039, 16.847], [3.627, 2.016, 14.915]]}, "structure_after_r2SCAN": {"cell_angstrom": [10.5, 10.5, 28.0], "elements": "O Si Si O O Si Si O O Si O O Si O O O O O Si O O O O O O O O O Si O O Si O O O Si Si O O O Si O O O Si O O Si O O Si Si Si O Si O O O O Si O O Si Si Si O Si Si O O O O O O Hf O Hf Hf O O O O Hf Hf O Hf O O O O O O Hf Hf O O Hf Hf O O Hf O O Hf Hf O O O O Hf Hf O O Hf O O Hf O O O O O Hf O O Hf O Hf O Hf O O O O Hf O O O Hf O O O O Hf O Be O Be Be O O Be O Be Ga O O O Be O Ga", "tags": "01110100000101101000111101010101000000001111011110100011100101011101100111221122212122111222121122112212222111121121112212121211122222121122112111111111111111111", "positions_angstrom": [[0.079, 10.281, 7.772], [7.656, 3.02, 11.646], [6.953, 5.698, 10.874], [1.276, 3.66, 9.972], [1.404, 2.57, 7.569], [6.622, 3.316, 9.155], [5.028, 10.358, 7.137], [2.867, 2.865, 5.458], [10.083, 4.404, 7.792], [9.795, 4.608, 6.181], [2.537, 8.238, 8.541], [7.854, 2.761, 10.054], [1.362, 2.436, 5.947], [0.46, 0.029, 12.435], [4.634, 0.415, 11.116], [9.0, 10.304, 5.613], [7.85, 6.959, 10.468], [5.268, 10.115, 8.716], [1.043, 3.939, 8.368], [8.203, 4.44, 5.83], [8.727, 9.144, 9.326], [5.605, 6.213, 11.626], [1.906, 1.2, 10.615], [0.865, 9.285, 10.103], [4.459, 1.349, 6.833], [1.28, 8.192, 12.526], [0.972, 0.906, 5.557], [4.331, 8.254, 10.55], [0.024, 10.211, 6.135], [1.206, 2.924, 12.534], [4.045, 9.175, 6.604], [4.894, 2.024, 11.094], [6.815, 3.069, 7.613], [0.403, 8.743, 5.614], [2.076, 5.134, 7.974], [9.358, 0.05, 8.825], [3.682, 5.298, 8.196], [0.218, 3.483, 5.42], [10.279, 6.094, 5.731], [7.656, 1.917, 5.494], [4.197, 6.663, 10.96], [0.353, 5.862, 12.784], [7.712, 4.646, 11.871], [3.558, 2.897, 11.459], [0.621, 7.326, 6.354], [3.917, 5.615, 9.752], [6.154, 2.478, 12.025], [5.202, 9.626, 10.279], [6.672, 9.32, 10.872], [2.228, 7.192, 6.143], [1.375, 6.692, 11.892], [4.264, 2.882, 6.304], [7.805, 0.562, 6.358], [8.265, 0.832, 7.904], [0.674, 0.207, 10.836], [5.303, 2.485, 9.596], [6.543, 4.901, 9.51], [6.435, 10.212, 6.354], [4.238, 3.925, 7.562], [0.613, 2.978, 14.025], [4.31, 6.599, 7.442], [1.011, 6.759, 10.309], [3.308, 7.849, 7.152], [1.983, 2.736, 11.109], [1.094, 7.944, 9.202], [9.886, 0.874, 10.101], [7.058, 3.302, 6.042], [8.093, 8.548, 10.706], [2.978, 6.369, 11.997], [5.545, 3.432, 5.425], [0.199, 7.421, 7.938], [8.765, 2.229, 12.465], [3.841, 4.972, 16.596], [-0.089, 1.521, 14.476], [3.431, 3.217, 20.811], [-0.451, 3.219, 22.286], [5.273, 8.364, 18.207], [2.725, 6.756, 16.659], [4.846, 4.972, 20.329], [2.316, 4.966, 20.523], [1.991, -0.285, 22.334], [6.641, 8.317, 16.604], [6.094, 1.466, 21.912], [-0.307, 4.787, 18.221], [7.568, 4.967, 20.524], [6.095, 8.465, 21.912], [2.076, -0.002, 14.934], [0.762, 0.002, 17.785], [8.926, 4.762, 16.764], [7.24, 6.715, 22.336], [4.8, 3.22, 22.284], [4.844, 1.469, 20.326], [2.474, 3.507, 16.979], [0.846, 8.464, 21.913], [6.418, 6.665, 18.491], [6.127, 3.177, 18.222], [0.845, 4.965, 21.914], [3.432, 6.717, 20.813], [6.498, 5.116, 16.503], [9.032, 8.736, 11.974], [0.845, 1.466, 21.912], [-0.451, -0.281, 22.285], [6.14, -0.276, 18.336], [8.682, 3.216, 20.812], [8.681, 6.718, 20.812], [-0.451, 6.721, 22.288], [-0.406, 1.47, 20.328], [8.689, 1.506, 16.789], [0.798, 2.972, 17.952], [7.506, -0.289, 16.644], [5.192, 5.047, 18.173], [2.318, 8.466, 20.524], [4.756, 1.604, 14.091], [7.512, 3.271, 16.704], [7.241, -0.285, 22.334], [1.379, 5.304, 17.284], [7.864, 6.618, 16.675], [3.621, 3.255, 18.657], [1.99, 6.713, 22.336], [2.317, 1.468, 20.523], [9.126, 8.688, 16.536], [7.567, 8.467, 20.524], [2.495, 9.941, 16.923], [1.991, 3.216, 22.337], [10.172, 4.144, 14.52], [8.681, -0.283, 20.811], [7.736, -0.001, 14.73], [4.936, 1.418, 18.153], [9.26, 6.749, 18.444], [3.43, -0.283, 20.811], [4.799, -0.279, 22.284], [-0.404, 4.971, 20.329], [7.567, 1.468, 20.522], [4.798, 6.72, 22.287], [-0.296, 8.659, 18.208], [-0.404, 8.47, 20.328], [1.499, 8.153, 17.58], [0.015, 9.081, 14.347], [6.096, 4.965, 21.913], [4.846, 8.47, 20.329], [3.809, 6.704, 18.636], [8.867, -0.309, 18.698], [7.241, 3.215, 22.336], [-0.519, 1.472, 18.25], [3.582, -0.249, 18.658], [9.508, 8.205, 15.068], [2.01, 7.284, 15.002], [-0.134, 9.021, 12.589], [0.62, 0.105, 14.051], [3.338, 1.486, 16.755], [7.257, 2.729, 14.806], [5.988, 1.768, 14.885], [9.083, 6.716, 14.947], [1.325, 8.184, 14.042], [8.534, 1.492, 14.062], [8.87, 3.219, 18.747], [6.047, 1.317, 16.434], [2.011, 2.942, 15.009], [9.976, 5.592, 13.994], [3.931, 8.498, 16.67], [3.184, 1.456, 14.741]]}, "run_times": ["melt and quench of 2 cells with the learned potential PET-MAD, 64 runs (161 atoms): 1,880 to 5,848 s each on 4 vCPUs (AMD EPYC, Intel Xeon).", "r²SCAN relaxation, 127 runs (161 atoms): 128 to 845 s each on 16 vCPUs (AMD EPYC, Intel Xeon).", "HSE06 single point, 4 runs (161 atoms): 317 to 617 s each on 16 vCPUs (AMD EPYC)."]}